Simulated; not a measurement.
{"material": "monolayer BiOI on Pb(100)", "family": "contacts to monolayer semiconductors", "design": {"channel": "BiOI", "contact": "Pb", "face": "(100)"}, "system": "monolayer BiOI on Pb(100)", "channel": "BiOI", "contact": "Pb", "contact_structure": "fcc", "contact_face": "(100)", "method": "One unstrained sheet on a slab of the contact, relaxed in r²SCAN+rVV10 by our DFT code, with 0.1 eV of Gaussian smearing, from a structure that the learned potential PET-MAD had chosen and relaxed. The Fermi level and the electrostatic potential are from r²SCAN+rVV10 single points in our DFT code. The work of separation is from r²SCAN+rVV10 single points on the whole and its two parts, in our DFT code. The free sheet's HSE06 band edges, from our DFT code, with spin–orbit shifts from HSE06 runs with and without the coupling in our DFT code, are placed by the electrostatic potential at the sheet's innermost atoms. The values are the cells' weighted mean. The check against measurements used spin–orbit shifts from r²SCAN+rVV10 in VASP, and wasn't repeated with the shifts that are used here.", "check_against_measurements": {"summary": "Against published spectra of 18 monolayers on clean conductors (such as those of Bruix et al.), hole barriers were 0.20 eV off (root mean square, and 0.64 at worst), and the change from one channel to another 0.13 eV off, while three monolayer transistors' electron barriers (Xing et al. and Liu et al.) were 0.16 to 0.63 eV under the calculated ones. The change from one contact to another is much less sure: in those spectra it was 0.23 eV off, no better than predicting no change (0.20), and in devices, mostly of thicker flakes that were calculated as one sheet, it was 0.34 eV off against 0.42, a gain that rests on one laboratory's series, with only 5 of 14 large calculated changes measured at half their size or more. One more measured contact gave no result, as its relaxation didn't settle. A later comparison, with one spectrum each of MoSSe, WSSe, PtTe₂, phosphorene, arsenene and PbI₂ (such as that of Sakano et al.), was worse: their hole barriers were 0.38 eV off (0.73 for phosphorene), and a change of channel 0.41 eV, against 0.73 for predicting none. Beyond those, only the dichalcogenides of Mo and W, PtSe₂, InSe and GaSe were compared. The other properties, the metallic compounds and most of the other contacts weren't.", "properties": {"electron barrier": {"bar": "missed, with an error of 0.23 eV in a change of contact in spectra, against 0.20 for predicting no change, though it met the bar in devices and, over all the spectra, for a change of channel", "least_change_taken_as_resolved": "0.45 eV"}, "hole barrier": {"bar": "missed, with an error of 0.23 eV in a change of contact in spectra, against 0.20 for predicting no change, though it met the bar in devices and, over all the spectra, for a change of channel", "least_change_taken_as_resolved": "0.45 eV"}}, "failed": {"a barrier's change between two contacts, against spectra": "an error in a change of 0.23 eV, against a bar of 0.40 and 0.20 for predicting no change, though it beat that against devices"}}, "limits": "This is an ideal, clean and static contact to an undoped sheet, unlike a metal that is evaporated straight onto one. The free sheet's edges are moved rigidly, which leaves out the contact's screening of the gap and the mixing of their states. Barriers read from transistors can be far lower. Only pure Fe, Co and Ni have spin, and no charge density wave is looked for, though a contact's free top layer can relax into one. The sheet can shift one thin slab's work function by up to about 0.3 eV.", "caution": "Some of these results are doubtful; see the notes after them.", "definitions": "The electron barrier is the sheet's conduction edge less the Fermi level, and the hole barrier the Fermi level less its valence edge. The spacing is between the two facing planes of atoms. The work of separation parts the two without letting either relax.", "free_sheet": {"structure": "matlockite type", "lattice_A": [3.984, 3.984], "ionisation_energy_eV": 6.767, "electron_affinity_eV": 4.824}, "values": {"electron_barrier_eV": -0.51, "hole_barrier_eV": 2.453, "work_function_of_slab_underside_eV": 3.996, "vacuum_level_change_on_adding_sheet_eV": 0.343, "rigid_work_of_separation_J_per_m2": 0.283, "spacing_between_outer_planes_A": 3.555}, "cells": [{"contact_thickness": "4 planes", "contact_strains": [0.0174, 0.0174], "area_A2": 63.5, "weight": 0.5, "values": {"electron_barrier_eV": -0.469, "hole_barrier_eV": 2.413, "work_function_of_slab_underside_eV": 4.107, "vacuum_level_change_on_adding_sheet_eV": 0.267, "rigid_work_of_separation_J_per_m2": 0.271, "spacing_between_outer_planes_A": 3.582}, "largest_force_eV_per_A": 0.003, "structure_from_learned_potential": {"cell_A": [[7.969, 0.0, 0.0], [0.0, 7.969, 0.0], [0.0, 0.0, 30.924]], "symbols": ["Bi", "I", "Bi", "O", "O", "I", "Bi", "I", "Bi", "O", "O", "I", "Bi", "I", "Bi", "O", "O", "I", "Bi", "I", "Bi", "O", "O", "I", "Pb", "Pb", "Pb", "Pb", "Pb", "Pb", "Pb", "Pb", "Pb", "Pb", "Pb", "Pb", "Pb", "Pb", "Pb", "Pb", "Pb", "Pb", "Pb", "Pb"], "positions_A": [[6.879, 4.319, 22.062], [8.871, 6.307, 23.923], [8.869, 6.309, 19.628], [6.88, 6.311, 20.821], [8.875, 4.316, 20.816], [6.915, 4.359, 17.682], [6.88, 8.304, 22.061], [8.871, 10.292, 23.924], [8.87, 10.294, 19.624], [6.881, 10.296, 20.817], [8.87, 8.302, 20.816], [6.837, 8.334, 17.69], [10.862, 4.32, 22.063], [12.856, 6.307, 23.923], [12.852, 6.31, 19.629], [10.864, 6.305, 20.821], [12.858, 4.316, 20.82], [10.908, 4.283, 17.67], [10.864, 8.305, 22.062], [12.856, 10.292, 23.923], [12.853, 10.296, 19.628], [10.863, 10.291, 20.817], [12.853, 8.302, 20.819], [10.832, 8.257, 17.677], [6.354, 3.177, 14.296], [3.2, 1.604, 14.295], [0.014, -0.02, 14.289], [4.784, 6.367, 14.302], [1.587, 4.797, 14.301], [0.797, 2.391, 11.993], [5.578, 0.797, 11.993], [2.391, 7.172, 11.993], [7.172, 5.578, 11.993], [3.984, 3.984, 11.993], [3.188, 1.594, 9.28], [7.969, 0.0, 9.28], [4.781, 6.375, 9.28], [1.594, 4.781, 9.28], [6.375, 3.188, 9.28], [5.578, 0.797, 7.0], [2.391, 7.172, 7.0], [7.172, 5.578, 7.0], [3.984, 3.984, 7.0], [0.797, 2.391, 7.0]]}, "structure_after_dft": {"cell_A": [[7.969, 0.0, 0.0], [0.0, 7.969, 0.0], [0.0, 0.0, 30.924]], "symbols": ["Bi", "I", "Bi", "O", "O", "I", "Bi", "I", "Bi", "O", "O", "I", "Bi", "I", "Bi", "O", "O", "I", "Bi", "I", "Bi", "O", "O", "I", "Pb", "Pb", "Pb", "Pb", "Pb", "Pb", "Pb", "Pb", "Pb", "Pb", "Pb", "Pb", "Pb", "Pb", "Pb", "Pb", "Pb", "Pb", "Pb", "Pb"], "positions_A": [[6.875, 4.314, 22.088], [8.868, 6.307, 23.929], [8.869, 6.306, 19.656], [6.877, 6.309, 20.861], [8.871, 4.313, 20.859], [6.892, 4.338, 17.772], [6.877, 8.298, 22.087], [8.868, 10.291, 23.929], [8.869, 10.292, 19.656], [6.877, 10.294, 20.859], [8.867, 8.3, 20.859], [6.853, 8.315, 17.775], [10.86, 4.315, 22.089], [12.853, 6.307, 23.929], [12.852, 6.306, 19.655], [10.86, 6.304, 20.861], [12.854, 4.314, 20.861], [10.883, 4.299, 17.766], [10.861, 8.3, 22.088], [12.853, 10.291, 23.929], [12.852, 10.292, 19.656], [10.859, 10.289, 20.859], [12.85, 8.3, 20.861], [10.846, 8.275, 17.769], [6.357, 3.17, 14.185], [3.199, 1.612, 14.187], [0.02, -0.013, 14.183], [4.783, 6.372, 14.201], [1.578, 4.798, 14.188], [0.797, 2.391, 11.909], [5.578, 0.797, 11.909], [2.391, 7.172, 11.909], [7.172, 5.578, 11.909], [3.984, 3.984, 11.909], [3.188, 1.594, 9.266], [7.969, 0.0, 9.266], [4.781, 6.375, 9.266], [1.594, 4.781, 9.266], [6.375, 3.188, 9.266], [5.578, 0.797, 7.002], [2.391, 7.172, 7.002], [7.172, 5.578, 7.002], [3.984, 3.984, 7.002], [0.797, 2.391, 7.002]]}}, {"contact_thickness": "5 planes", "contact_strains": [0.0174, 0.0174], "area_A2": 63.5, "weight": 0.5, "values": {"electron_barrier_eV": -0.55, "hole_barrier_eV": 2.493, "work_function_of_slab_underside_eV": 3.885, "vacuum_level_change_on_adding_sheet_eV": 0.419, "rigid_work_of_separation_J_per_m2": 0.295, "spacing_between_outer_planes_A": 3.528}, "largest_force_eV_per_A": 0.004, "structure_from_learned_potential": {"cell_A": [[7.969, 0.0, 0.0], [0.0, 7.969, 0.0], [0.0, 0.0, 33.197]], "symbols": ["Bi", "I", "Bi", "O", "O", "I", "Bi", "I", "Bi", "O", "O", "I", "Bi", "I", "Bi", "O", "O", "I", "Bi", "I", "Bi", "O", "O", "I", "Pb", "Pb", "Pb", "Pb", "Pb", "Pb", "Pb", "Pb", "Pb", "Pb", "Pb", "Pb", "Pb", "Pb", "Pb", "Pb", "Pb", "Pb", "Pb", "Pb", "Pb", "Pb", "Pb", "Pb", "Pb"], "positions_A": [[4.344, 7.444, 24.336], [6.337, 9.431, 26.197], [6.334, 9.439, 21.904], [4.345, 9.436, 23.093], [6.335, 7.44, 23.088], [4.345, 7.459, 19.957], [4.344, 11.427, 24.342], [6.337, 13.417, 26.197], [6.329, 13.414, 21.904], [4.345, 13.415, 23.093], [6.336, 11.425, 23.091], [4.342, 11.436, 19.91], [8.328, 7.443, 24.332], [10.32, 9.431, 26.197], [10.322, 9.439, 21.906], [8.329, 9.435, 23.091], [10.323, 7.44, 23.089], [8.338, 7.422, 19.99], [8.328, 11.429, 24.339], [10.321, 13.417, 26.197], [10.321, 13.412, 21.906], [8.329, 13.412, 23.09], [10.322, 11.425, 23.094], [8.332, 11.407, 19.918], [6.368, 3.178, 16.678], [3.159, 1.603, 16.668], [-0.021, 0.02, 16.64], [4.802, 6.354, 16.651], [1.623, 4.784, 16.657], [0.797, 2.391, 14.303], [5.578, 0.797, 14.303], [2.391, 7.172, 14.303], [7.172, 5.578, 14.303], [3.984, 3.984, 14.303], [3.188, 1.594, 11.848], [7.969, 0.0, 11.848], [4.781, 6.375, 11.848], [1.594, 4.781, 11.848], [6.375, 3.188, 11.848], [5.578, 0.797, 9.301], [2.391, 7.172, 9.301], [7.172, 5.578, 9.301], [3.984, 3.984, 9.301], [0.797, 2.391, 9.301], [0.0, 0.0, 7.0], [4.781, 6.375, 7.0], [1.594, 4.781, 7.0], [6.375, 3.188, 7.0], [3.188, 1.594, 7.0]]}, "structure_after_dft": {"cell_A": [[7.969, 0.0, 0.0], [0.0, 7.969, 0.0], [0.0, 0.0, 33.197]], "symbols": ["Bi", "I", "Bi", "O", "O", "I", "Bi", "I", "Bi", "O", "O", "I", "Bi", "I", "Bi", "O", "O", "I", "Bi", "I", "Bi", "O", "O", "I", "Pb", "Pb", "Pb", "Pb", "Pb", "Pb", "Pb", "Pb", "Pb", "Pb", "Pb", "Pb", "Pb", "Pb", "Pb", "Pb", "Pb", "Pb", "Pb", "Pb", "Pb", "Pb", "Pb", "Pb", "Pb"], "positions_A": [[4.344, 7.438, 24.368], [6.336, 9.43, 26.21], [6.334, 9.434, 21.937], [4.345, 9.434, 23.142], [6.335, 7.438, 23.139], [4.342, 7.455, 20.057], [4.344, 11.422, 24.374], [6.337, 13.415, 26.21], [6.335, 13.411, 21.937], [4.345, 13.414, 23.142], [6.335, 11.423, 23.142], [4.338, 11.436, 20.03], [8.329, 7.439, 24.365], [10.32, 9.43, 26.21], [10.322, 9.435, 21.937], [8.327, 9.432, 23.141], [10.322, 7.438, 23.141], [8.335, 7.423, 20.075], [8.328, 11.423, 24.371], [10.321, 13.415, 26.21], [10.323, 13.411, 21.937], [8.328, 13.411, 23.14], [10.321, 11.423, 23.144], [8.33, 11.409, 20.039], [6.371, 3.183, 16.531], [3.178, 1.598, 16.529], [-0.008, 0.013, 16.507], [4.788, 6.356, 16.518], [1.607, 4.786, 16.527], [0.797, 2.391, 14.258], [5.578, 0.797, 14.258], [2.391, 7.172, 14.258], [7.172, 5.578, 14.258], [3.984, 3.984, 14.258], [3.188, 1.594, 11.783], [7.969, 0.0, 11.783], [4.781, 6.375, 11.783], [1.594, 4.781, 11.783], [6.375, 3.188, 11.783], [5.578, 0.797, 9.269], [2.391, 7.172, 9.269], [7.172, 5.578, 9.269], [3.984, 3.984, 9.269], [0.797, 2.391, 9.269], [0.0, 0.0, 7.03], [4.781, 6.375, 7.03], [1.594, 4.781, 7.03], [6.375, 3.188, 7.03], [3.188, 1.594, 7.03]]}}], "notes_on_the_results": {"notes": ["in the slab's own method the sheet's conduction edge lies at −0.35 eV from the Fermi level, so with 0.1 eV of smearing electrons enter that band and hold the Fermi level there; the electron barrier uses HSE06's edge with its spin–orbit shift, which lies at −0.16 eV from that one", "a negative electron barrier means that there is none, and its size is overstated, by up to 0.16 eV, since in the slab's own method, which has no spin–orbit coupling, that band begins to fill so much later"]}, "run_times": ["starting structure from the learned potential PET-MAD, 2 runs (44 to 49 atoms): 20 to 27 s each on 16 vCPUs (AMD EPYC).", "r²SCAN+rVV10 relaxation in our DFT code, 2 runs (44 to 49 atoms): 458 to 504 s each on 16 vCPUs (Intel Xeon).", "r²SCAN+rVV10 single point in our DFT code, 2 runs (44 to 49 atoms): 115 to 127 s each on 16 vCPUs (AMD EPYC, Intel Xeon).", "r²SCAN+rVV10 single points on the whole and its two parts in our DFT code, 2 runs (44 to 49 atoms): 61 to 308 s each on 16 vCPUs (AMD EPYC, Intel Xeon).", "HSE06 run on the free sheet of BiOI for its spin–orbit shifts, without the coupling, started from r²SCAN, in our DFT code (6 atoms): 30 s on 16 vCPUs (Intel Xeon).", "HSE06 run on the free sheet of BiOI for its spin–orbit shifts, with the coupling, started from r²SCAN, in our DFT code (6 atoms): 369 s on 16 vCPUs (Intel Xeon)."]}